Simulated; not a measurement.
{"formula": "La2Ti2O7", "space_group": "P2_1", "property": "the electronic and static permittivities, Born charges and optical vibrations at Γ", "method": {"name": "the dielectric response, starting from the crystal as relaxed in LDA", "program": "our DFT code", "run_in": "LDA", "as_run": ["Our DFT code calculated the response to a field and the vibrations at Γ by perturbation theory in LDA, for the relaxed crystal."], "by_quantity": ["birefringence: LDA, of the electrons alone, at long wavelengths; in size", "refractive index: LDA, of the electrons alone, at long wavelengths"], "in_general": "Perturbation theory gives the electronic permittivity and, except in most magnets, the Born charges. Where it can't take the ground state's functional, another stands in. Harmonic vibrations give the ions' part. Against measurements, r²SCAN's electronic permittivity was typically 5% off (HSE06's 2%), at worst 31% high or 66% low, and the top frequency 3%. Across 120 crystals, r²SCAN's static permittivity was typically 4% off below 20, and 21% above. Our DFT code gives the electrons' response and force constants. A repeat uses VASP. Our own scripts take slopes where runs give only forces or Berry phases, impose symmetry and sum rules, find the modes, and apply Gonze and Lee's formulas."}, "notes": ["Our DFT code calculated the response to a field and the vibrations at Γ by perturbation theory in LDA, for the relaxed crystal."], "values": {"electronic_permittivity": 5.79, "static_permittivity": 53.7, "refractive_index": 2.405, "birefringence": 0.116, "lowest_optical_vibration_at_Γ_in_cm⁻¹": 37, "highest_vibration_at_Γ_without_the_longitudinal_shift_in_cm⁻¹": 797, "highest_vibration_at_Γ_with_the_longitudinal_shift_in_cm⁻¹": 818}, "structure": {"cell": {"a": 7.696, "b": 5.459, "c": 12.843, "beta": 98.64}, "sites": [["La", "2a", 0.1472, 0, 0.0818], ["La", "2a", 0.2265, 0.5812, 0.4017], ["La", "2a", 0.2794, 0.0879, 0.6153], ["La", "2a", 0.3504, 0.546, 0.8901], ["Ti", "2a", 0.0313, 0.5763, 0.6181], ["Ti", "2a", 0.0778, 0.0529, 0.8224], ["Ti", "2a", 0.4176, 0.549, 0.1738], ["Ti", "2a", 0.4726, 0.0777, 0.3802], ["O", "2a", 0.032, 0.3156, 0.5165], ["O", "2a", 0.03, 0.8862, 0.6861], ["O", "2a", 0.0872, 0.79, 0.9101], ["O", "2a", 0.1058, 0.373, 0.7267], ["O", "2a", 0.1218, 0.274, 0.931], ["O", "2a", 0.1744, 0.6291, 0.1965], ["O", "2a", 0.2234, 0.0403, 0.3929], ["O", "2a", 0.2732, 0.6483, 0.5927], ["O", "2a", 0.3274, 0.0085, 0.8089], ["O", "2a", 0.3829, 0.2762, 0.0997], ["O", "2a", 0.4032, 0.7649, 0.0603], ["O", "2a", 0.4384, 0.3906, 0.315], ["O", "2a", 0.4769, 0.3153, 0.5182], ["O", "2a", 0.4918, 0.8796, 0.27]], "relaxed_in": "LDA", "starting_structure": "a measured one from the Crystallography Open Database"}, "notes_on_the_results": {"notes": ["Electronic permittivity ε∞, with the ions held: 5.92 along b, and from 5.44 to 6.00 in the plane of a and c, with a mean of 5.79. Well below the gap and above the vibrations, the mean gives a refractive index of 2.405, and the birefringence is 0.116.", "Born charges in e, as means over directions, with their range over an element's sites: La +4.12 to +4.52, Ti +5.63 to +5.77, O −3.09 to −2.64.", "Static permittivity, with the ions free and the cell held: 48.6 along b, and from 42.5 to 70.0 in the plane of a and c, with a mean of 53.7. Of the 47.9 that the ions add to the mean, 7.77 comes from the vibration at 197 cm⁻¹ (kinetic energy 52% Ti and 41% O) and 5.38 from that at 37 cm⁻¹ (72% La, 18% O and 10% Ti). The polar vibrations' mean frequency, weighted by what each adds and taken over inverse squares, is 84 cm⁻¹.", "Optical vibrations at Γ, without the longitudinal shift, run from 37 to 797 cm⁻¹, and number 129. The lowest one's kinetic energy is 72% La, 18% O and 10% Ti, and the highest one's 90% O and 10% Ti. With the field that a long polar wave brings, the highest frequency in any direction is 818 cm⁻¹, and that vibration's kinetic energy is 81% O and 18% Ti."]}, "run_times": {"this_calculation": ["Our DFT code, LDA DFPT Γ-point phonons, permittivity and Born charges with their ground state (44 atoms, 36 k-points, further k-points of its own for the field's response): 8.2 min on 16 vCPUs (Intel Xeon).", "Our DFT code, LDA DFPT Γ-point phonons with their ground state (44 atoms, 120 k-points): 61 min on 16 vCPUs (Intel Xeon).", "Together these used 18 vCPU-hours."]}}